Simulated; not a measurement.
{"formula": "Ta2Ni", "space_group": "I4/mcm", "property": "phonon spectrum", "method": {"name": "harmonic phonons by finite displacements in r²SCAN", "program": "The DFT code for the forces and phonopy 4.13 for the interpolation, with our own scripts for the force constants and sums", "known_error": "In our tests on crystals that r²SCAN makes metals without moments, the entropy at 298 K was typically 2% from the measured one and at worst 13% too low (13 crystals), the highest optical frequency at Γ, without any longitudinal shift, typically 4% and at worst 14% (14), and the zone's boundary wasn't tested."}, "notes": ["The force constants are from frozen waves at 4 distinct wavevectors, on a superlattice that is at least 9 Å across.", "The electrons are smeared by 0.15 eV, which weakens any anomaly that comes from the Fermi surface.", "On a superlattice under 10 Å across the displacements may be off by 5% or more, since it has few of the long waves on which they rest.", "The sums over the modes are given whether or not the crystal survives to each temperature, and leave out anharmonicity, thermal expansion and the electrons' part.", "The k-points can move a metal's low modes far: in our tests a denser mesh raised one by half in one metal, and made a large imaginary one real in another.", "An instability that the Fermi surface causes between the calculated wavevectors could be missed, as could a weak one to a uniform strain.", "The Debye temperature is that of a Debye spectrum with the same mean frequency, and can lie far from the usual one, which rests on the sound waves.", "The dispersion's lines are in the reciprocal axes of the conventional cell, and run from Γ up to the wave that doubles the primitive cell. A point with * is interpolated, which is least sure for the lowest branches, and can make a real mode imaginary. On a superlattice under 10 Å across, a low mode with * can be off by half or more, as one was in our test of HfVGe.", "Wavevectors q are in the reciprocal axes of the conventional cell.", "The values leave out spin–orbit coupling."], "values": {"has_imaginary_modes": false, "highest_frequency_cm-1": 346, "optical_frequencies_at_gamma_cm-1": [83, 102, 102, 102, 116, 136, 136, 163, 186, 186, 229, 229, 256, 256, 345], "frequencies_at_zone_boundary_cm-1": {"q = (1/2, 1/2, 0)": [62, 78, 83, 84, 113, 121, 129, 138, 140, 146, 146, 165, 183, 225, 229, 243, 251, 343], "q = (1/2, 0, 1/2)": [78, 78, 97, 97, 113, 113, 125, 125, 142, 142, 163, 163, 234, 234, 236, 236, 281, 281], "q = (0, 0, 1)": [98, 98, 108, 108, 110, 127, 127, 137, 139, 146, 147, 166, 185, 228, 228, 246, 246, 346]}, "dispersion_cm-1": {"(ζ, 0, 0)": {"ζ = 0": [0, 0, 0, 83, 101, 102, 102, 116, 136, 136, 163, 186, 186, 229, 229, 256, 256, 345], "ζ = 1/4*": [34, 37, 60, 90, 100, 105, 106, 119, 137, 137, 161, 182, 185, 228, 229, 254, 254, 344], "ζ = 1/2*": [67, 68, 98, 102, 103, 111, 119, 124, 138, 140, 156, 172, 184, 226, 229, 249, 250, 344], "ζ = 3/4*": [90, 94, 98, 111, 112, 119, 120, 139, 144, 147, 150, 161, 185, 227, 228, 247, 247, 345], "ζ = 1": [98, 98, 108, 108, 110, 127, 127, 137, 139, 146, 147, 166, 185, 228, 228, 246, 246, 346]}, "(ζ, ζ, 0)": {"ζ = 0": [0, 0, 0, 83, 101, 102, 102, 116, 136, 136, 163, 186, 186, 229, 229, 256, 256, 345], "ζ = 1/8*": [19, 26, 46, 87, 100, 101, 107, 118, 135, 138, 162, 184, 186, 229, 229, 254, 255, 345], "ζ = 1/4*": [37, 50, 87, 92, 98, 99, 119, 120, 133, 141, 159, 178, 185, 227, 229, 251, 253, 344], "ζ = 3/8*": [53, 69, 84, 92, 108, 120, 122, 131, 132, 144, 155, 170, 184, 226, 229, 246, 252, 344], "ζ = 1/2": [62, 78, 83, 84, 113, 121, 129, 138, 140, 146, 146, 165, 183, 225, 229, 243, 251, 343]}, "(0, 0, ζ)": {"ζ = 0": [0, 0, 0, 83, 101, 102, 102, 116, 136, 136, 163, 186, 186, 229, 229, 256, 256, 345], "ζ = 1/4*": [41, 41, 74, 101, 102, 102, 106, 115, 138, 138, 164, 178, 217, 231, 231, 249, 249, 329], "ζ = 1/2*": [80, 80, 103, 103, 112, 113, 116, 132, 134, 134, 162, 166, 232, 232, 239, 239, 280, 283], "ζ = 3/4*": [103, 103, 106, 106, 110, 125, 125, 125, 133, 151, 155, 160, 222, 228, 228, 243, 243, 329], "ζ = 1": [98, 98, 108, 108, 110, 127, 127, 137, 139, 146, 147, 166, 185, 228, 228, 246, 246, 346]}}, "density_of_states": {"bin_width_cm-1": 20, "percent_of_modes": [0, 1, 2, 5, 11, 19, 11, 11, 7, 2, 1, 15, 9, 1, 1, 1, 2, 1]}, "mean_frequency_cm-1": 161, "mean_frequency_by_element_cm-1": {"Ta": 123, "Ni": 238}, "debye_temperature_of_the_mean_frequency_K": 310, "widest_gap_cm-1": 0, "zero_point_energy_meV_per_atom": 30.0, "vibrational_free_energy_meV_per_atom": {"50 K": 30, "100 K": 26, "200 K": 6, "298 K": -24, "600 K": -161, "1000 K": -402}, "vibrational_entropy_J_per_K_mol_atoms": {"50 K": 3.3, "100 K": 11.6, "200 K": 25.2, "298 K": 34.3, "600 K": 51.2, "1000 K": 63.8}, "isochoric_heat_capacity_J_per_K_mol_atoms": {"50 K": 7.6, "100 K": 16.3, "200 K": 22.0, "298 K": 23.5, "600 K": 24.6, "1000 K": 24.8}, "isochoric_specific_heat_at_298_K_J_per_g_K": 0.168, "mean_on_site_force_constant_N_per_m": {"Ta": 177, "Ni": 206}, "rms_displacement_along_one_axis_at_298_K_Å": {"Ta": 0.063, "Ni": 0.06}, "rms_displacement_along_one_axis_at_0_K_Å": {"Ta": 0.029, "Ni": 0.036}, "rms_displacement_by_axis_at_298_K_Å": {"Ta": {"c": 0.062, "perpendicular to c": 0.063}, "Ni": {"c": 0.055, "perpendicular to c": 0.063}}}, "structure": {"cell": {"a": 6.19, "c": 4.84}, "sites": [["Ta", "8h", 0.1591, 0.6591, 0], ["Ni", "4a", 0, 0, 0.25]], "relaxed_in": "r²SCAN", "starting_structure": "a measured one from the Crystallography Open Database"}, "ground_state": {"method": "r²SCAN", "program": "dft", "energy_above_hull_meV_per_atom": 0, "magnetic_order": "none"}, "notes_on_the_results": {"notes": ["The zone's boundary is listed only where a wave doubles the cell. The softest mode there has 100% of its kinetic energy on Ta, and moves the atoms mostly perpendicular to c. Ta moves furthest.", "The spectrum has no gap wider than 6 cm⁻¹."]}, "run_times": {"this_property": ["r²SCAN single point (6 atoms, 10×10×10 k-mesh): 6 s on 4 vCPUs (AMD EPYC).", "r²SCAN single point, 14 runs: from 14 s (6 atoms, 10×10×10 k-mesh) to 90 s (12 atoms, 500 k-points) on 16 vCPUs, summing to 12 min.", "phonopy, phonon spectrum and thermal properties from given force constants (6 atoms): 1 s on 4 vCPUs (AMD EPYC).", "phonopy, phonon density of states from given force constants (6 atoms): 1 s on 4 vCPUs (AMD EPYC).", "phonopy, phonon dispersion from given force constants (6 atoms): 2 s on 4 vCPUs (AMD EPYC).", "Together these used 3.1 vCPU-hours."]}}